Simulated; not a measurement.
{"formula": "Na3BP2O8", "space_group": "C2/c", "property": "Bader charges", "method": {"name": "r²SCAN, with Bader's analysis of the density", "program": "our DFT code", "known_error": "In our tests on over 100 crystals, our DFT code's and VASP's mean charges of an element differed by 0.01 e in the median, and by about 0.3 e at most, in perchlorates, where our DFT code's match a calculation with all the electrons."}, "notes": ["A Bader charge is not an oxidation state: in a salt it's usually smaller, and in an alloy it also counts how the atoms share the space.", "Our own script averages the atoms' charges, and gives any maximum of the density on a bond between two like atoms of a non-metal or metalloid to those atoms.", "The remaining notes are on the crystal's structure and ground state.", "The gap in r²SCAN is typically 20 to 30% too narrow, by our tests."], "values": {"mean_charges_e": {"Na": 0.9, "B": 2.45, "P": 3.87, "O": -1.61}, "mean_basin_volumes_Å3": {"Na": 8.7, "B": 1.1, "P": 2.9, "O": 16.3}}, "structure": {"cell": {"a": 12.571, "b": 10.264, "c": 10.155, "beta": 92.29}, "sites": [["Na", "4e", 0, 0.0403, 0.25], ["Na", "4e", 0, 0.6491, 0.25], ["Na", "8f", 0.0877, 0.3854, 0.3808], ["Na", "8f", 0.2467, 0.391, 0.7317], ["B", "8f", 0.1343, 0.1104, 0.9988], ["P", "8f", 0.0857, 0.142, 0.5421], ["P", "8f", 0.16, 0.3708, 0.0614], ["O", "8f", 0.035, 0.1235, 0.9196], ["O", "8f", 0.0954, 0.1606, 0.3957], ["O", "8f", 0.0969, 0.4411, 0.1627], ["O", "8f", 0.1297, 0.401, 0.9198], ["O", "8f", 0.1316, 0.2502, 0.6249], ["O", "8f", 0.1349, 0.0059, 0.5881], ["O", "8f", 0.1514, 0.2196, 0.0901], ["O", "8f", 0.2193, 0.0953, 0.9056]], "relaxed_in": "r²SCAN", "starting_structure": "a measured one from the Crystallography Open Database"}, "ground_state": {"method": "r²SCAN", "program": "our DFT code", "energy_above_hull_meV_per_atom": 0, "magnetic_order": "none"}, "run_times": {"this_property": ["Our DFT code, r²SCAN single point with Bader charges (56 atoms, 60 k-points): 53 s on 16 vCPUs (AMD EPYC)."]}}